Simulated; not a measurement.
{"formula": "Y2Zn2Sn", "space_group": "P4/mbm", "property": "Mössbauer parameters", "of": {"nucleus": "119Sn"}, "method": {"name": "r²SCAN", "program": "dft", "known_error": "In our tests its isomer shifts missed 27 measured ones by 0.12 mm/s on average, and its splittings were typically a quarter off, and too large for tin(II)."}, "notes": ["The parameters are for atoms at rest. Velocities are for the γ ray of 23.87 keV. The splitting has the sign of eQVzz, for the excited level's tabulated quadrupole moment Q of −132 mb (Stone, IAEA, INDC(NDS)-0833, 2021).", "The isomer shift is against CaSnO₃ or SnO₂, from the density at the nucleus by a straight line that is fitted to the measured shifts of 27 sites. How well it ranks similar crystals hasn't been tested.", "Spin–orbit coupling is left out, which can move the gradients at and beside Sn. In our tests it moved some heavy elements' by next to nothing, and Bi's in Bi₂Se₃ by over half."], "structure": {"cell": {"a": 7.106, "c": 4.464}, "sites": [["Y", "4g", 0.1719, 0.6719, 0], ["Zn", "4h", 0.3776, 0.8776, 0.5], ["Sn", "2b", 0, 0, 0.5]], "relaxed_in": "r²SCAN", "starting_structure": "a calculated one from the Alexandria database"}, "values": {"sites": {"Sn": {"isomer_shift_mm_per_s": 1.67, "quadrupole_splitting_mm_per_s": 0.68, "Vzz_1e21_V_per_m2": -8.22, "asymmetry": 0, "Vzz_axis": "along c"}}}, "ground_state": {"method": "r²SCAN", "program": "dft", "energy_above_hull_meV_per_atom": 44, "magnetic_order": "none"}, "notes_on_the_results": {"notes": ["By Löwdin's projections, Sn's valence shell holds 1.47 s and 3.55 p electrons, of which the p orbital along the axis of Vzz holds 1.20 electrons, and the two across it 1.18 each on average. These counts move charge from anions to cations, so they compare only between sites with like neighbours, and to about 0.03 electron. In our tests an imbalance of under 0.2 electron followed the gradient poorly. In a few test crystals an s electron was worth about +3.6 mm/s of shift, and a p electron −0.4."]}, "run_times": {"this_property": ["r²SCAN single point with electric field gradients, 2 runs (10 atoms): 11 s (882 k-points) and 23 s (1,664 k-points) on 16 vCPUs (Intel Xeon).", "r²SCAN single point (10 atoms, 384 k-points): 43 s on 4 vCPUs (Intel Xeon).", "Together these used 12 vCPU-minutes."]}}